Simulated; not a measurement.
{"formula": "TiNiB3", "space_group": "Cmcm", "property": "magnetocrystalline anisotropy and orbital moments", "method": {"name": "r²SCAN with spin–orbit coupling, in the projected form, by second variation, summed by tetrahedra", "program": "dft", "known_error": "On 20 ferromagnetic metals in our tests, given their measured structures and orders, it had the measured easy direction for 16 and the anisotropy constant within a factor of two for 10, but another order can reverse its sign. r²SCAN has no unique form for spins that can tilt. On 60 random magnets with small cells, in the DFT code but with smearing, older PAW data and coarser k-meshes, the spin–orbit part in its multicollinear form, which we trust less, differed from the projected form's by a median of 21%, and had the other sign for 6. In the projected form, second variation came within 10% of self-consistent runs for 56 of the 58 of those that had both."}, "notes": ["The anisotropy is for 0 K, and includes the dipolar energy. We haven't tested the orbital moments against measurements."], "caution": "The crystal's structure or ground state is in some doubt; see the notes after the results.", "structure": {"cell": {"a": 3.148, "b": 17.602, "c": 3}, "sites": [["Ti", "4c", 0, 0.0757, 0.25], ["Ni", "4c", 0, 0.7934, 0.25], ["B", "4c", 0, 0.3751, 0.25], ["B", "4c", 0, 0.475, 0.25], ["B", "4c", 0, 0.6767, 0.25]], "relaxed_in": "r²SCAN", "starting_structure": "a calculated one from the Alexandria database"}, "values": {"anisotropy_constant_MJ_per_m3": 0.2, "anisotropy_energy_meV_per_magnetic_atom": 0.053, "easy_axis": "b", "hard_axis": "c", "direction_is_clear_of_the_k_point_error": true, "spin_magnetisation_T": 0.09, "orbital_moments_μB": {"spins along b": {"Ni": 0.007}, "spins along a": {"Ni": 0.003}}}, "ground_state": {"method": "r²SCAN", "program": "dft", "energy_above_hull_meV_per_atom": 46, "magnetic_order": "ferromagnetic", "kind_of_order_is_decided_in_this_method": false}, "notes_on_the_results": {"notes": ["Spin–orbit coupling is added to the collinear state by second variation. In r²SCAN the spin moments within atomic spheres are Ti 0.04, Ni 0.24 μB.", "The easiest direction is b. Spins along a cost 0.053 meV per magnetic atom more, and along c, the hardest, 0.369. The barrier between the first two is K = 0.202 MJ/m³, to within about 0.037 from the k-points and how they are summed.", "In meV per magnetic atom, the energy along a less that along b is made of +0.042 from spin–orbit coupling in second variation with smearing, +0.011 from removing the smearing and +0.000 from the dipolar fields between the atoms (without a sample's shape). Half the change in each element's spin–orbit energy is Ti −0.004, Ni +0.046, B +0.000. That splits what two elements cause together equally between them, and would add up to the first part if second order were exact.", "Orbital moments are means over a site's atoms, projected on orthogonalised (Löwdin) atomic orbitals, in second variation, and positive where parallel to the atom's spin.", "The anisotropy field 2|K|/M would be 5.4 T and the hardness 5.37, but no field, magnetic hardness or energy product is given as a value where μ₀M is under 0.2 T.", "The dipolar part is summed over the spin density of the run without spin–orbit coupling. It leaves out each atom's field on itself, taking an atom to be all the points that lie nearest to it.", "In its projected form, r²SCAN sees the spin density only along the direction that is being tested, so a tilt of the spins away from that direction has no exchange field.", "The finest k-mesh has 3,840 points. The directions' energies are summed on it by tetrahedra, which have no smearing but converge more slowly with the k-mesh. The density, the spin and orbital moments and the elements' shares have a Gaussian smearing of 0.1 eV. The PAW data and the cutoff, of 528 eV, are the defaults of the DFT code.", "The remaining notes are on the crystal's structure and ground state.", "The magnetic order is undecided, since the lowest states are too close to rank with confidence. DFT often gives a metal weak moments that the real one lacks, so this one's may not be real."]}, "run_times": {"this_property": ["r²SCAN single point (10 atoms, 480 k-points, spin-polarised): 14 s on 4 vCPUs (Intel Xeon).", "NumPy and SciPy, dipolar sum over the spin density: 4 s on 4 vCPUs (Intel Xeon).", "r²SCAN single point with force-theorem magnetic anisotropy, continued from the converged state (10 atoms, 480 k-points, 3,840-point k-mesh for the non-self-consistent bands, spin-polarised): 2.3 min on 4 vCPUs (Intel Xeon).", "Together these used 10 vCPU-minutes."]}}